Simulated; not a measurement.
{"formula": "CaAl12O19", "space_group": "P6_3mc", "property": "large polarons", "method": {"name": "r²SCAN, by Fröhlich's model and Feynman's solution of it, from the band masses, the Born charges and the vibrations at Γ", "program": "dft", "known_error": "In our tests on six simple semiconductors and halides, the electrons' coupling lay within 20% of the value that follows from measurements in five (listed by Devreese, arXiv:cond-mat/0004497) and was half of it in CuCl (whose measured phonon we took from memory), and holes, edges of d or f bands and compounds of Pb, Bi or Po weren't tested."}, "notes": ["Masses are in electron masses, at the polar phonons' energy from each band edge, and α is the Fröhlich coupling. The model leaves out short-range forces, which can trap a carrier whatever its α.", "The remaining notes are on the crystal's structure and ground state.", "The gap in r²SCAN is typically 20 to 30% too narrow, by our tests."], "caution": "Some of these results are doubtful; see the notes after them.", "values": {"electron_frohlich_coupling": 2.55, "electron_polaron_binding_meV": 189, "electron_polaron_mass_m_e": 0.74, "hole_frohlich_coupling": 5.64, "hole_polaron_binding_meV": null, "hole_polaron_mass_m_e": null, "mean_longitudinal_polar_phonon_meV": 72}, "structure": {"cell": {"a": 5.557, "c": 21.905}, "sites": [["Ca", "2b", "1/3", "2/3", 0.0007], ["Al", "2a", 0, 0, 0.0143], ["Al", "2a", 0, 0, 0.2553], ["Al", "2b", "1/3", "2/3", 0.2832], ["Al", "2b", "1/3", "2/3", 0.4466], ["Al", "2b", "1/3", "2/3", 0.5644], ["Al", "2b", "1/3", "2/3", 0.7271], ["Al", "6c", 0.1677, 0.8323, 0.8645], ["Al", "6c", 0.1693, 0.8307, 0.1463], ["O", "2a", 0, 0, 0.1048], ["O", "2a", 0, 0, 0.4027], ["O", "2b", "1/3", "2/3", 0.2005], ["O", "2b", "1/3", "2/3", 0.8097], ["O", "6c", 0.1547, 0.8453, 0.7026], ["O", "6c", 0.1556, 0.8444, 0.3067], ["O", "6c", 0.1811, 0.8189, 0.5059], ["O", "6c", 0.4965, 0.5035, 0.9047], ["O", "6c", 0.497, 0.503, 0.1064]], "relaxed_in": "r²SCAN", "starting_structure": "a calculated one from the Alexandria database"}, "ground_state": {"method": "r²SCAN", "program": "dft", "energy_above_hull_meV_per_atom": 2, "magnetic_order": "none"}, "notes_on_the_results": {"notes": ["ε∞ is 3.08 and ε₀ is 15.4, and 1/ε∞ − 1/ε₀, as a mean over directions, is 0.260. The longitudinal polar modes that screen most lie between 14 and 114 meV. One mean stands for them only roughly.", "Electrons, at Γ: the conductivity mass is 0.44, and α uses ⟨√m⟩² = 0.45. Summed over the polar modes, α is 2.55, and with a mean phonon of 72 meV the length √(ħ/2mω) is 10.9 Å. The polaron is bound by 189 meV, and its mass is 0.74.", "Holes, at Γ: the conductivity mass is 1.8, and α uses ⟨√m⟩² = 2.3, over 2 bands. Summed over the polar modes, α is 5.64, and with a mean phonon of 73 meV the length √(ħ/2mω) is 4.8 Å. The polaron is bound by 458 meV, and its mass is 60. With the band's anisotropy, the coupling is taken to add to the polaron's mass as α = 8.06 would in a round band. The bands' mixing, which is left out, would make the polaron heavier. By direction and band, the masses run from about 1.1 to 16 or more, so one mass stands for them only roughly. The polaron's binding and mass count as no value, since so strongly coupled a carrier may well trap itself and hop, which a large polaron's model doesn't describe."]}, "run_times": {"this_property": ["r²SCAN DFPT Γ-point phonons, permittivity and Born charges with their ground state (64 atoms, 32 k-points, further k-points of its own for the field's response): 2.3 min on 16 vCPUs (AMD EPYC).", "r²SCAN single point with band energies (64 atoms, 32 k-points, bands at 42 k-points): 59 s on 16 vCPUs (Intel Xeon).", "Together these used 53 vCPU-minutes."]}}